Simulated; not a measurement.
{"formula": "LaYCuSi3", "space_group": "Fmmm", "property": "surface energy and work function", "of": {"face": "(0 0 1)", "termination": "half a plane of La, with 2 Si at 1.20 Å beneath it as cut"}, "method": {"name": "r²SCAN on a slab", "program": "dft", "known_error": "In our r²SCAN tests, work functions were 0.2 eV too low on average and up to 0.7 (37 faces of 16 crystals), and five elements' mean surface energies within 21% of measurement; compounds' are untested."}, "notes": ["The surface stress is rough: in our test on one face of a metal, it went from 0.8 to 1.9 N/m with the mesh and the thickness.", "The cut leaves half of one plane on each side, and a face that ends in a whole plane can have very different values.", "The cut breaks 28.9 La–Si (3.17 to 3.19 Å), 5.8 La–Cu (3.20 Å) and 5.8 Si–Si (2.41 Å) bonds per nm², for the two new faces together.", "The slab is bare and stoichiometric. A learned potential (PET-OMat) chose its cut and starting positions, from which r²SCAN relaxed it. A reconstruction may have been missed, and no other thickness was tried."], "structure": {"cell": {"a": 8.07, "b": 8.578, "c": 13.932}, "sites": [["La", "8h", 0, 0.2442, 0], ["Y", "8f", 0.25, 0.25, 0.25], ["Cu", "8i", 0, 0, 0.3324], ["Si", "8i", 0, 0, 0.1711], ["Si", "16n", 0.2451, 0, 0.4136]], "relaxed_in": "r²SCAN", "starting_structure": "a calculated one from the Open Quantum Materials Database", "slab": {"atoms": 48, "thickness_A": 13.9, "surface_cell": {"a": 8.07, "b": 8.58, "gamma": 90.0}}}, "values": {"surface_energy_J_per_m2": 1.49, "work_function_eV": 2.52, "tensile_surface_stress_averaged_over_directions_N_per_m": 1.3, "outer_atoms_move_out_from_slab_middle_A": {"La": -0.12}}, "ground_state": {"method": "r²SCAN", "program": "dft", "energy_above_hull_meV_per_atom": 8, "magnetic_order": "none"}, "run_times": {"this_property": ["The learned potential PET-OMat, first guess at the structure, which DFT may not use (12 atoms): 11 s on 4 vCPUs (AMD EPYC).", "The learned potential PET-OMat, screening and relaxations of candidate slabs, 3 runs (at most 112 atoms): from 28 s (1 face) to 2.1 min (13 faces) on 16 vCPUs (Intel Xeon), summing to 3.1 min.", "r²SCAN relaxation in a fixed cell, 5 runs (cell with vacuum): from 33 s to 96 s (both of those: 36 atoms, 25 k-points, 5 steps) on 16 vCPUs (Intel Xeon), summing to 5.2 min.", "r²SCAN single point, 8 runs: from 20 s (12 atoms, 784 k-points) to 80 s (36 atoms, 49 k-points, cell with vacuum) on 16 vCPUs (Intel Xeon), summing to 7.3 min.", "Together these used 4.2 vCPU-hours.", "These runs were for 5 cuts of its faces together."]}}